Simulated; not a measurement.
{"formula": "Mg2Rh3Sn", "space_group": "Cmmm", "property": "Mössbauer parameters", "of": {"nucleus": "119Sn"}, "method": {"name": "r²SCAN", "program": "dft", "known_error": "In our tests its isomer shifts missed 27 measured ones by 0.12 mm/s on average, and its splittings were typically a quarter off, and too large for tin(II)."}, "notes": ["The parameters are for atoms at rest. Velocities are for the γ ray of 23.87 keV. The splitting has the sign of eQVzz, for the excited level's tabulated quadrupole moment Q of −132 mb (Stone, IAEA, INDC(NDS)-0833, 2021).", "The isomer shift is against CaSnO₃ or SnO₂, from the density at the nucleus by a straight line that is fitted to the measured shifts of 27 sites. How well it ranks similar crystals hasn't been tested.", "Spin–orbit coupling is left out, which can move the gradients at and beside Sn. In our tests it moved some heavy elements' by next to nothing, and Bi's in Bi₂Se₃ by over half."], "values": {"sites": {"Sn": {"isomer_shift_mm_per_s": 1.27, "quadrupole_splitting_mm_per_s": -0.57, "Vzz_1e21_V_per_m2": 6.58, "asymmetry": 0.47, "Vzz_axis": "along c"}}}, "structure": {"cell": {"a": 4.41, "b": 13.213, "c": 3.153}, "sites": [["Mg", "4i", 0, 0.3297, 0], ["Rh", "2c", 0.5, 0, 0.5], ["Rh", "4j", 0, 0.164, 0.5], ["Sn", "2a", 0, 0, 0]], "relaxed_in": "r²SCAN", "starting_structure": "a calculated one from the Alexandria database"}, "ground_state": {"method": "r²SCAN", "program": "dft", "energy_above_hull_meV_per_atom": 40, "magnetic_order": "none"}, "notes_on_the_results": {"notes": ["By Löwdin's projections, Sn's valence shell holds 1.30 s and 2.90 p electrons, of which the p orbital along the axis of Vzz holds 0.85 electrons, and the two across it 1.03 each on average. These counts move charge from anions to cations, so they compare only between sites with like neighbours, and to about 0.03 electron. In our tests an imbalance of under 0.2 electron followed the gradient poorly. In a few test crystals an s electron was worth about +3.6 mm/s of shift, and a p electron −0.4.", "The remaining notes are on the crystal's structure and ground state.", "The crystal lies 40 meV per atom above another structure of this formula, one from OQMD in space group P-3m1."]}, "run_times": {"this_property": ["r²SCAN single point with electric field gradients (6 atoms, 4,160 k-points): 18 s on 16 vCPUs (Intel Xeon).", "r²SCAN single point with electric field gradients (6 atoms, 1,950 k-points): 32 s on 4 vCPUs (Intel Xeon).", "r²SCAN single point (6 atoms, 972 k-points): 15 s on 4 vCPUs (AMD EPYC).", "Together these used 7.9 vCPU-minutes."]}}